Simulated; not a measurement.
{"material": "amorphous Ni₅₀Ta₅₀", "nominal_atomic_percent": {"Ni": 50.0, "Ta": 50.0}, "how_its_cells_were_made": "The learned potential PET-MAD-S 1.6 cooled 6 melts of about 100 atoms (starting temperature 2200 to 2400 K) at 18 to 19 K/ps, with its pressure corrected to DFT's, to 45% of their starting temperature, and then to 300 K in a few ps. VASP, in r²SCAN at one k-point, without spin, then relaxed each glass's atoms and volume at 0 K. So fast a quench leaves more disorder than a real glass has, and the composition may really crystallise or unmix.", "cell": "Number 6 of 6. One cell's values scatter about the glass's.", "atoms_in_the_cell": {"Ni": 50, "Ta": 50}, "structure": {"method": "A learned potential's quench, relaxed in r²SCAN by VASP.", "cubic_cell_side_angstrom": 11.281, "positions_angstrom": {"Ni": [[9.69, 7.73, 6.5], [2.86, 8.42, 4.68], [9.19, 1.49, 5.93], [10.29, 5.54, 9.29], [8.37, 8.33, 4.55], [3.41, 5.82, 7.73], [0.81, 4.24, 4.56], [7.24, 7.85, 6.62], [8.78, 10.81, 1.13], [11.0, 1.43, 9.13], [2.92, 3.68, 0.93], [0.68, 3.73, 8.97], [9.71, 3.54, 8.04], [1.5, 6.2, 9.23], [6.13, 6.97, 1.38], [1.84, 7.5, 6.71], [3.06, 5.95, 0.26], [8.6, 1.33, 10.85], [9.56, 9.2, 2.68], [1.98, 3.95, 6.91], [10.21, 6.32, 4.41], [3.32, 9.59, 10.95], [5.51, 8.79, 0.05], [1.12, 6.83, 4.5], [11.16, 11.09, 2.66], [6.26, 8.43, 9.07], [4.64, 9.8, 3.84], [6.33, 2.44, 10.7], [4.35, 5.49, 2.42], [10.67, 2.17, 4.08], [0.09, 0.15, 5.14], [6.52, 0.08, 3.61], [1.47, 2.15, 10.84], [6.43, 9.64, 5.28], [6.67, 6.37, 10.23], [10.86, 0.66, 0.3], [10.94, 9.49, 0.72], [10.5, 7.56, 10.63], [9.53, 1.78, 1.96], [1.32, 8.67, 2.61], [3.08, 3.63, 3.53], [8.75, 5.6, 7.3], [2.5, 8.49, 8.78], [8.64, 10.21, 5.98], [3.08, 1.58, 1.99], [8.38, 6.97, 2.61], [5.19, 2.97, 1.94], [5.39, 4.37, 8.82], [8.07, 3.38, 0.85], [9.74, 3.98, 5.46]], "Ta": [[4.27, 0.04, 6.17], [2.12, 1.92, 5.15], [5.83, 5.9, 6.97], [7.4, 3.55, 6.73], [0.57, 5.12, 0.18], [6.73, 10.28, 7.67], [4.28, 7.11, 9.77], [10.04, 4.42, 2.64], [4.39, 8.36, 6.76], [4.57, 1.47, 3.87], [10.49, 10.75, 7.39], [8.05, 8.42, 0.17], [10.75, 7.19, 2.0], [9.6, 10.29, 9.95], [1.77, 10.93, 1.05], [7.77, 4.17, 9.49], [1.22, 10.72, 9.63], [1.57, 7.94, 0.01], [6.92, 9.19, 2.53], [8.41, 1.29, 8.42], [8.54, 7.52, 8.84], [0.83, 2.54, 2.1], [0.06, 2.38, 6.78], [4.31, 3.21, 6.56], [5.53, 1.62, 8.47], [9.0, 0.04, 3.83], [4.62, 10.7, 1.53], [6.73, 1.11, 5.87], [4.12, 10.43, 8.83], [5.54, 4.23, 4.44], [1.88, 10.23, 6.77], [3.01, 4.02, 9.62], [11.13, 8.94, 4.84], [6.92, 1.18, 1.53], [6.6, 10.88, 10.45], [0.06, 8.26, 8.35], [2.28, 10.73, 3.79], [4.01, 1.43, 10.88], [3.75, 8.02, 2.05], [7.96, 5.69, 4.9], [10.24, 3.14, 10.88], [8.89, 5.78, 0.22], [5.61, 7.21, 4.2], [7.0, 4.94, 2.32], [2.52, 1.52, 8.2], [3.25, 5.73, 5.24], [1.82, 5.63, 2.55], [7.92, 2.78, 3.84], [5.24, 4.65, 0.09], [0.09, 5.6, 6.76]]}}, "density": {"method": "The volume that VASP's r²SCAN gave after the learned potential's quench.", "known_error": "Against 31 measured amorphous metals it was 3% high on average, and its root-mean-square error in a change was 9%.", "g_per_cm3": 13.9}, "resistivity": {"method": "Calculated by the Kubo–Greenwood formula, in r²SCAN without spin, by our plane-wave PAW DFT code, at 500 eV on a shifted 3×3×3 mesh. The formula's delta function is broadened to a half-width of 0.1 eV at 1/e of its height. The conductivity is averaged over the axes. The structure is VASP's relaxed one, with no thermal motion, so the temperature enters only by the Fermi function. Spin–orbit coupling, localisation beyond the cell, and a real sample's impurities, voids and surfaces are left out.", "known_error": "It narrowly missed our bar on 93 measured amorphous metals with under 40% of Mn, Fe and Co. It was about 10% low on average, and the root-mean-square error of the logarithm was 26% (32% among films), against 53% for one constant. By a split made afterwards, the 71 that are based on transition metals give 21% against 28%, with 83% of clearly different pairs in the right order, where our bar is 85%. All ten that measure over 300 µΩ cm came out at 0.4 to 0.7 of that. Only one of the 93 held nitrogen, and none was a boride or phosphide of an early transition metal.", "at_300_k_microohm_cm": 147.0, "at_other_broadenings_microohm_cm": {"0.05 eV": 154.0, "0.2 eV": 146.0, "0.4 eV": 145.0}, "notes_on_the_results": {"cautions": ["Among the checked alloys that were calculated at 100 to 200 µΩ cm, one constant did as well as this method (22%), so a small difference from another such alloy may not be real."]}}, "density_of_states": {"method": "Our sums over the same levels, in r²SCAN without spin, by our plane-wave PAW DFT code, each broadened by exp(−x²/s²) with s = 0.15 eV, and counting both spins.", "known_error": "It wasn't checked against measurements. A measured Sommerfeld coefficient is larger than the bare one, by the electrons' coupling to vibrations and spins.", "at_the_fermi_level_per_ev_and_atom": 0.83}, "run_times": ["r²SCAN ground state and Kubo–Greenwood sums in our DFT code (100 atoms): 319 s on 16 vCPUs (AMD EPYC)."]}